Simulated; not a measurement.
{"formula": "TaNbIr2", "space_group": "P4/mmm", "property": "Bader charges", "method": {"name": "r²SCAN, with Bader's analysis of the density", "program": "our DFT code", "known_error": "In our tests on over 100 crystals, our DFT code's and VASP's mean charges of an element differed by 0.01 e in the median, and by about 0.3 e at most, in perchlorates, where our DFT code's match a calculation with all the electrons."}, "notes": ["A Bader charge is not an oxidation state: in a salt it's usually smaller, and in an alloy it also counts how the atoms share the space.", "Our own script averages the atoms' charges, and gives any maximum of the density on a bond between two like atoms of a non-metal or metalloid to those atoms.", "Electrons between the atoms, as in an electride, count as an atom's unless the density has a maximum there.", "The values leave out spin–orbit coupling."], "structure": {"cell": {"a": 2.868, "c": 7.707}, "sites": [["Ta", "1a", 0, 0, 0], ["Nb", "1b", 0, 0, 0.5], ["Ir", "2h", 0.5, 0.5, 0.2469]], "relaxed_in": "r²SCAN", "starting_structure": "a calculated one from the Alexandria database"}, "values": {"mean_charges_e": {"Ta": 1.32, "Nb": 1.22, "Ir": -1.27}, "mean_basin_volumes_Å3": {"Ta": 12.7, "Nb": 12.8, "Ir": 19.0}}, "ground_state": {"method": "r²SCAN", "program": "our DFT code", "energy_above_hull_meV_per_atom": 15, "magnetic_order": "none"}, "run_times": {"this_property": ["Our DFT code, r²SCAN single point with Bader charges (4 atoms, 3,380 k-points): 19 s on 4 vCPUs (AMD EPYC)."]}}